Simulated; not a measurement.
{"molecule": "AsN", "what": "The cross section and rate for the ionisation of arsenic mononitride by electrons, with its polarisability, in the gas", "formula": "AsN", "smiles": "[As]#N", "about": "Each species is calculated as one molecule in vacuum, in its lowest form found. Molecules are chosen to fill series, and some have never been made.", "series": ["The ions of diatomic nitrides, in the gas"], "method": {"structure": "The lowest form found of the neutral, a singlet, from starts that the learned potential OrbMol-v2 proposed. It was relaxed in ωB97X-D3(BJ), in PySCF.", "cross_section": "The binary-encounter-Bethe (BEB) model of Kim and Rudd (Phys. Rev. A 50, 3954), a formula with no fitted constant, on the binding and kinetic energies of Hartree–Fock orbitals from PySCF 2.15.1. Those are in def2-TZVP. The level with the largest share (92%) of the orbital that ωB97X-D3(BJ)'s ion lacks is moved to ωB97M-V's vertical ionisation energy, as is any that lies above that, and the others keep Hartree–Fock's energies, which are often too deep. The rates depend strongly on those levels, so they're rougher than the peak. It's the total over all the ions that a collision gives, but leaves out excitation followed by autoionisation. Orbitals of like energies are listed together. Atoms beyond Ne have that basis uncontracted, and SBKJC core potentials, after Huo and Kim (Chem. Phys. Lett. 319, 576). Ionisation from those cores is left out.", "on_G₀W₀'s_levels": "The same sum, on ωB97X-D3(BJ)'s orbitals in that basis, with their binding energies from PySCF's G₀W₀ (density-fitted, by analytic continuation), and with no level moved. Each estimates a band of the photoelectron spectrum, without spin–orbit coupling, though beyond about 20 eV a real band often breaks up into satellites. Levels that DFT puts deeper than 40 eV only keep DFT's energies, and are marked so. A level's make-up is Löwdin's, in the free atoms' orbitals.", "dipole_and_polarisability": "ωB97M-V without its VV10 term, in PySCF, with all electrons in x2c-TZVPPall and diffuse functions. The polarisability is the electronic part alone, from the dipole in small static fields."}, "checks_against_measurements": ["On 13 measured peak cross sections of main-group molecules (etchants, CO2 and halides of Si, Ga, Ge and Sn), BEB on Hartree–Fock's levels is off by a mean of 1.54 Å² (20.6%), and it misses the limits that were set beforehand (20% in values, 50% in their differences, and 85% of those with the right sign). Its mean signed error is -9.8%, and its largest is 3.71 Å². Its differences between related molecules are 38% off, and 10 of the 11 that are clearly not zero have the right sign. On those 13, BEB on G₀W₀'s levels is off by 22.7%, and misses the limits too. On 7 more (alcohols, oxides of nitrogen and C2H2), which are too few to judge, the two are off by 12.5% and 20.6%, or 16.1% and 19.5% with a rough value for SiMe4.", "The rates, and the cross sections away from the peak, aren't checked.", "On 240 measured photoelectron bands up to 20 eV, of 50 small closed-shell molecules with no metal (matched in order), G₀W₀ is off by a mean of 0.24 eV (1.6%) and at most 1.0 eV, which passes the limit of 3% that was set beforehand. On 58 measured first bands of closed shells, many with heavy atoms, G₀W₀ is off by a mean of 0.15 eV (1.3%) and at most 0.5 eV, which passes the limit of 3% that was set beforehand. Radicals' aren't checked.", "On 16 measured polarisabilities (of hydrides, halides, three metallocenes and OsO4), ωB97M-V is off by a mean of 0.31 Å³ (3.6%), which passes the limit of 6% that was set beforehand, as do its trends. It had no case like this one, so this counts as unchecked."], "doubts": ["Some of these results are doubtful; see the notes after them."], "vertical_ionisation_energy_eV": {"ωB97M-V": 11.23, "PBE0-D3(BJ)": 11.16, "r²SCAN-D4": 11.17, "B2GP-PLYP-D3(BJ)": 11.67, "CCSD(T)": 11.28}, "Hartree–Fock_orbitals_[binding_eV,kinetic_eV,electrons]": [[11.2, 26.9, 4], [12.5, 35.8, 2, "moved to the ionisation energy"], [18.3, 28.4, 2], [30.0, 45.2, 2], [425.0, 602.5, 2]], "BEB_cross_section_Å²": {"12 eV": 0.237, "15 eV": 1.19, "20 eV": 2.5, "30 eV": 4.16, "50 eV": 5.35, "70 eV": 5.49, "100 eV": 5.22, "200 eV": 4.0, "500 eV": 2.28, "1000 eV": 1.37}, "its_peak": {"eV": 66, "Å²": 5.5}, "BEB_rate_coefficient_for_Maxwellian_electrons_m³_per_s": {"kT = 2 eV": {"value": 1.6e-16, "with_the_methods'_highest_and_lowest_ionisation_energies": [1.2e-16, 1.6e-16]}, "kT = 3 eV": {"value": 1.4e-15, "with_the_methods'_highest_and_lowest_ionisation_energies": [1.1e-15, 1.4e-15]}, "kT = 5 eV": {"value": 8.9e-15, "with_the_methods'_highest_and_lowest_ionisation_energies": [7.7e-15, 8.9e-15]}, "kT = 10 eV": {"value": 4.3e-14, "with_the_methods'_highest_and_lowest_ionisation_energies": [3.9e-14, 4.3e-14]}}, "on_G₀W₀'s_levels": {"G₀W₀_levels_[binding_eV,kinetic_eV,electrons,make-up]": [[11.4, 38.8, 2, "61% N 2p"], [11.5, 28.6, 4, "57% N 2p, 42% As 4p"], [16.8, 28.4, 2, "52% As 4s, 21% N 2s"], [25.3, 43.6, 2, "56% N 2s, 26% As 4s"], [393.1, 601.6, 2, "100% N 1s", "DFT's"]], "BEB_cross_section_Å²": {"12 eV": 0.158, "15 eV": 1.04, "20 eV": 2.36, "30 eV": 4.06, "50 eV": 5.31, "70 eV": 5.49, "100 eV": 5.24, "200 eV": 4.04, "500 eV": 2.32, "1000 eV": 1.39}, "its_peak": {"eV": 68, "Å²": 5.49}, "BEB_rate_coefficient_for_Maxwellian_electrons_m³_per_s": {"kT = 2 eV": 1.4e-16, "kT = 3 eV": 1.2e-15, "kT = 5 eV": 8.2e-15, "kT = 10 eV": 4.1e-14}, "agreement": "Its first level, at 11.38 eV, is 1% above ωB97M-V's vertical ionisation energy. Its peak is within 1% of that on Hartree–Fock's levels, and its rate at kT = 3 eV is 11% below theirs."}, "in_ωB97M-V": {"dipole_moment_D": 3.3, "mean_polarisability_Å³": 4.87}, "atoms_in_ωB97X-D3(BJ)_Å": "As 0.000 0.000 0.000; N -1.577 -0.227 0.055", "notes_on_the_results": {"doubts": ["In the reference determinant of CCSD(T), AsN⁺ at the neutral's structure is a mixture of spins (⟨S²⟩ is 0.95, against 0.75 for a pure doublet), which makes CCSD(T) and B2GP-PLYP-D3(BJ) less sure."]}, "run_times": ["ωB97X-D3(BJ) relaxations of a neutral species, with its vibrations, and its single points in four functionals and with spin–orbit coupling, and its ions at that structure, its Hartree–Fock orbitals and its dipole in small fields, in PySCF (2 atoms): 83 s on 4 vCPUs (AMD EPYC).", "ωB97X-D3(BJ) single points of a neutral and its cation, with the neutral's Hartree–Fock orbitals and G0W0 levels, in PySCF (2 atoms): 18 s on 4 vCPUs (AMD EPYC)."]}